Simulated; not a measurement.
{"formula": "Ag2In2GeSe6", "space_group": "Cc", "property": "the gap and the moments in a hybrid functional", "method": {"name": "a hybrid functional, starting from the crystal as relaxed in r²SCAN+rVV10", "program": "dft", "settings": {"hybrid": "PBE0"}, "run_in": "PBE0", "as_run": ["The DFT code calculated the crystal as relaxed in r²SCAN+rVV10, with no atom moved, in PBE0, which has 25% exact exchange at every range, with the rest of exchange and correlation from PBE."], "in_general": "Bands and any moments are made self-consistent in the hybrid from the ground state's magnetic order, with atoms held and without spin–orbit coupling. The less a crystal screens, the more exact exchange it needs. In our tests against 125 nonmagnetic solids' measured gaps, HSE06 was mostly nearer where PBE0 gave under 5 eV, which averaged 0.5 too wide. PBE0 was nearer above. Beyond 6.5 eV both fell short. The DFT code gives the levels and the moments, and our own scripts find the band edges among them."}, "notes": ["The DFT code calculated the crystal as relaxed in r²SCAN+rVV10, with no atom moved, in PBE0, which has 25% exact exchange at every range, with the rest of exchange and correlation from PBE."], "structure": {"cell": {"a": 12.758, "b": 7.512, "c": 12.707, "beta": 109.69}, "sites": [["Ag", "4a", 0, 0.0906, 0], ["Ag", "4a", 0.2044, 0.2883, 0.6659], ["In", "4a", 0.0231, 0.4051, 0.3102], ["In", "4a", 0.3406, 0.0632, 0.0084], ["Ge", "4a", 0.2747, 0.2364, 0.2502], ["Se", "4a", 0.0135, 0.2612, 0.4942], ["Se", "4a", 0.1953, 0.0082, 0.8072], ["Se", "4a", 0.1967, 0.2666, 0.0567], ["Se", "4a", 0.2305, 0.4863, 0.3374], ["Se", "4a", 0.3941, 0.2347, 0.6217], ["Se", "4a", 0.4674, 0.2455, 0.2949]], "relaxed_in": "r²SCAN+rVV10", "starting_structure": "a measured one from the Crystallography Open Database"}, "values": {"band_gap_by_PBE0_in_eV": 1.99}, "notes_on_the_results": {"notes": ["Band gap (PBE0): 1.99 eV, direct, at Γ. r²SCAN+rVV10's own gap is 0.77 eV, and direct."]}, "run_times": {"this_calculation": ["PBE0 single point (22 atoms, 30 k-points): 64 s on 32 vCPUs (AMD EPYC).", "PBE0 single point with band energies (22 atoms, 30 k-points, bands at 4 k-points): 1.7 min on 32 vCPUs (AMD EPYC).", "Together these used 89 vCPU-minutes."]}}